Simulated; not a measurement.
{"material": "amorphous SiO₂/largely crystalline HfO₂ with an oxide layer of 75% W and 25% Sr", "family": "dipole layers between amorphous silica and largely crystalline hafnia", "design": {"dopant": "W", "codopant": "Sr", "share": 25}, "added_cations_1e14_per_cm2": {"Sr": 1.81, "W": 5.44}, "method": "Learned potentials made this structure. NEP89 quenched the two films, and PET-MAD relaxed them, and then, with every mass set to 25 u, melted the middle of the stack at 5000 K, held it at 3200 K for 4.5 ps, cooled it to 1400 K in 9 ps and then to 100 K, and relaxed it. r²SCAN at 500 eV (PAW, Γ point, dipole correction) then relaxed it for up to 12 steps, towards 0.12 eV/Å. Atoms tagged 0 stayed where the potentials put them, and those tagged 2 moved as one body. The undoped stacks' and crystalline oxides' values were calculated beforehand in the DFT code, with the same PAW files. A threshold shift is the vacuum step of a blank, which is the same stack with a layer of HfO₂, less this stack's.", "check_against_measurements": "This method missed its check: for six elements, differences between mean shifts were 0.32 V off, where 0.25 was allowed and predicting no change gives 0.44. That supports a large change's direction, and not its size. The other quantities are unchecked. Measured with Sr alone, in other stacks: the most negative of five caps of unknown dose (Kirsch et al., Applied Physics Letters, 2008), whose shifts were 0.25 to 0.6 V in size (Sivasubramani et al., VLSI Symposium 2007). No measured shift was compared for W.", "limits": "There is no silicon channel, gate metal or fixed charge, and the layer was put at the interface by hand. The potentials have no explicit long-range electrostatics. PET-MAD's energies favour large dipoles more than r²SCAN's do, so it probably exaggerates differences between layers. The slab's free faces can set its gap. The melt's height is fixed by an assumed volume for each oxide, which the added thickness mostly repeats.", "note": "This is one small glass. Its step scatters from glass to glass by 0.6 to 1.2 V, depending on the layer, so only the mean of many is a prediction. A state's shares are as the DFT code divides it among the atoms, and another division would give other shares.", "zero_of_the_shifts": "The blank only adds HfO₂ to HfO₂, which should shift nothing, yet its vacuum step lies 0.26 ± 0.05 V from that of the stack with no layer, for an unknown cause. So the zero of these shifts is unsure by about that much, and those from the blank were mostly more negative than the measured ones.", "threshold_shift_of_all_cells_V": {"mean": -0.501, "standard_error": 0.077, "cells": 128, "mean_from_the_stack_with_no_layer": -0.236}, "r2SCAN": {"vacuum_step_hafnia_less_silica_eV": -1.011, "slab_gap_eV": 3.122, "highest_filled_state_shares": {"O": 0.94, "Si": 0.0, "Hf": 0.02, "W": 0.03, "Sr": 0.0}, "lowest_empty_state_shares": {"O": 0.35, "Si": 0.01, "Hf": 0.03, "W": 0.61, "Sr": 0.0}, "threshold_shift_V": -0.83, "largest_force_left_eV_per_angstrom": 0.094, "dopants": {"Sr": {"effective_coordination_number": 6.01, "oxygen_bond_angstrom": 2.603, "share_of_its_oxygens_on_Si": 0.08, "share_of_its_oxygens_on_Hf": 0.54}, "W": {"effective_coordination_number": 4.66, "oxygen_bond_angstrom": 1.85, "share_of_its_oxygens_on_Si": 0.04, "share_of_its_oxygens_on_Hf": 0.59}}, "Si_O_Si_bridges": 47, "oxygens_on_one_Si": 2, "O_O_bonds": 0}, "structure_from_the_learned_potentials": {"cell_angstrom": [10.5, 10.5, 31.0], "elements": "O Si O Si O O Si Si O Si O Si O O O O Si O O O O Si Si O O O Si O O O O O Si O O O O Si O O O O Si O O Si Si Si O O O Si O O Si O O O O O O Si Si O O O O O Si Si Si Si O Hf O O Hf O O O Hf Hf O O O Hf O Hf O Hf O O Hf O O O O Hf O O O O O Hf Hf O O Hf Hf O O Hf Hf O Hf O O Hf O O O O O O O O Hf O Hf O Hf O O O O O O Hf O O O Hf Hf Hf O O O W W O O Sr O O O W O W O W O W O Sr O O O O O O O O", "tags": "0011100001111100010101111001100101010111011010111111001101100000000000111122222221121211112122221211111121212222222221211112222111221212111121111111111111111111111111111111", "positions_angstrom": [[10.264, 2.8, 5.73], [2.263, 7.018, 7.274], [9.008, 1.297, 16.453], [6.777, 1.989, 13.691], [5.06, 6.122, 12.074], [3.798, 2.827, 8.519], [10.419, 5.594, 7.77], [8.931, 3.667, 6.238], [3.517, 6.931, 6.271], [6.034, 7.387, 12.09], [5.353, 10.483, 11.446], [3.385, 3.214, 9.992], [3.356, 4.292, 12.714], [3.754, 8.97, 10.147], [2.628, 7.058, 8.854], [5.298, 7.05, 8.095], [6.586, 6.3, 8.687], [7.767, 2.295, 12.457], [7.691, 7.498, 8.752], [9.221, 6.818, 10.816], [1.378, 5.684, 7.091], [9.032, 2.955, 11.742], [5.47, 10.062, 13.036], [9.091, 2.457, 10.193], [0.673, 0.505, 11.191], [4.754, 1.205, 6.578], [3.985, 2.627, 6.915], [6.126, 8.208, 10.649], [10.493, 2.644, 12.403], [5.816, 10.239, 8.548], [1.142, 0.468, 6.36], [5.633, 8.472, 13.188], [9.658, 3.0, 8.8], [4.247, 10.326, 14.116], [2.437, 2.69, 6.366], [3.637, 4.801, 10.165], [10.167, 6.987, 8.546], [8.063, 5.84, 11.312], [4.376, 2.504, 11.058], [6.707, 0.362, 13.677], [7.506, 3.908, 5.452], [1.23, 8.494, 10.796], [5.288, 9.522, 10.096], [3.308, 9.922, 7.67], [7.454, 8.014, 18.239], [5.055, 7.336, 6.508], [0.424, 9.75, 10.215], [9.098, 7.712, 9.498], [6.899, 5.582, 10.156], [8.772, 4.526, 11.843], [9.39, 9.258, 9.924], [3.673, 5.479, 11.646], [1.452, 8.335, 6.766], [1.031, 9.946, 8.766], [2.599, 7.821, 10.289], [1.876, 2.777, 10.457], [5.306, 8.948, 6.284], [2.716, 6.755, 11.503], [5.21, 2.489, 13.493], [5.923, 6.235, 5.642], [10.247, 4.506, 8.952], [1.723, 9.815, 7.345], [6.281, 4.722, 6.213], [6.855, 5.044, 7.703], [4.933, 3.802, 6.285], [8.547, 2.899, 7.621], [9.44, 5.187, 6.548], [0.447, 2.175, 8.215], [0.943, 2.064, 6.645], [4.836, 10.209, 7.242], [1.286, 1.915, 11.721], [3.894, 2.741, 12.598], [0.327, 5.319, 21.709], [0.576, 9.385, 20.272], [0.544, 6.43, 25.484], [0.538, 8.871, 25.546], [9.293, 2.483, 25.123], [2.289, 6.479, 23.526], [4.039, 6.428, 25.483], [2.29, 1.231, 23.542], [2.289, 7.725, 25.115], [2.345, 1.574, 21.528], [2.228, 5.503, 20.089], [9.29, 9.204, 23.733], [5.755, 0.13, 16.486], [5.792, 2.483, 25.124], [3.97, 0.104, 21.904], [5.827, 1.524, 21.371], [2.31, 8.255, 19.929], [2.287, 6.876, 21.5], [5.787, 6.483, 23.525], [7.513, 2.676, 21.479], [0.542, 5.066, 24.008], [2.29, 3.949, 23.726], [7.541, 8.871, 25.548], [0.541, 3.628, 25.542], [2.245, 3.056, 20.035], [9.29, 7.727, 25.116], [0.464, 4.432, 18.546], [4.017, 7.921, 21.76], [7.41, 7.952, 21.534], [5.633, 0.156, 19.915], [4.064, 5.356, 21.873], [9.122, 6.869, 21.396], [4.04, 10.318, 24.024], [0.609, 2.656, 21.739], [9.293, 6.479, 23.529], [7.441, 4.102, 19.93], [7.542, 10.319, 24.026], [5.792, 3.954, 23.729], [7.542, 1.186, 25.501], [2.291, 2.481, 25.124], [0.54, 10.318, 24.024], [9.294, 3.949, 23.724], [7.544, 5.065, 24.005], [0.544, 1.184, 25.5], [4.038, 8.87, 25.544], [9.291, 1.626, 21.425], [4.042, 1.184, 25.499], [0.33, 7.194, 18.092], [9.263, 8.524, 19.947], [3.678, 4.733, 18.203], [0.799, 9.774, 18.21], [5.792, 9.208, 23.736], [7.544, 3.628, 25.538], [5.791, 1.235, 23.542], [5.79, 7.726, 25.115], [4.216, 8.192, 15.919], [4.014, 9.401, 20.24], [7.597, 5.393, 21.828], [4.04, 5.065, 24.007], [2.289, 9.204, 23.733], [5.519, 8.132, 19.826], [9.291, 1.23, 23.543], [7.628, 0.158, 21.692], [7.539, 6.431, 25.479], [0.605, 0.1, 21.908], [4.11, 4.154, 20.184], [8.829, 5.966, 16.682], [4.075, 2.645, 21.674], [4.04, 3.626, 25.54], [6.943, 1.932, 16.932], [7.226, 9.284, 19.871], [5.747, 6.753, 21.411], [0.63, 1.593, 17.65], [9.443, 3.399, 20.223], [2.097, 3.447, 16.009], [3.708, 3.948, 16.56], [4.213, 9.913, 15.964], [7.374, 2.549, 15.062], [7.414, 6.693, 12.521], [2.711, 7.05, 17.719], [5.785, 5.406, 19.918], [9.289, 9.083, 17.013], [5.705, 2.905, 19.784], [2.23, 0.706, 17.878], [7.736, 3.362, 18.024], [9.544, 0.174, 17.766], [3.594, 9.708, 17.968], [0.727, 4.115, 20.25], [9.837, 0.6, 19.736], [9.041, 7.097, 17.986], [5.174, 2.857, 16.445], [10.052, 3.645, 16.48], [3.32, 2.048, 18.033], [2.515, 0.284, 16.052], [7.776, 0.327, 18.408], [8.741, 5.949, 19.516], [0.483, 7.838, 21.676], [3.95, 5.397, 15.652], [2.348, 0.366, 19.868], [2.536, 1.819, 12.785]]}, "structure_after_r2SCAN": {"cell_angstrom": [10.5, 10.5, 31.0], "elements": "O Si O Si O O Si Si O Si O Si O O O O Si O O O O Si Si O O O Si O O O O O Si O O O O Si O O O O Si O O Si Si Si O O O Si O O Si O O O O O O Si Si O O O O O Si Si Si Si O Hf O O Hf O O O Hf Hf O O O Hf O Hf O Hf O O Hf O O O O Hf O O O O O Hf Hf O O Hf Hf O O Hf Hf O Hf O O Hf O O O O O O O O Hf O Hf O Hf O O O O O O Hf O O O Hf Hf Hf O O O W W O O Sr O O O W O W O W O W O Sr O O O O O O O O", "tags": "0011100001111100010101111001100101010111011010111111001101100000000000111122222221121211112122221211111121212222222221211112222111221212111121111111111111111111111111111111", "positions_angstrom": [[10.264, 2.8, 5.73], [2.263, 7.018, 7.274], [8.636, 1.273, 16.339], [6.69, 2.036, 13.684], [5.031, 6.178, 12.056], [3.798, 2.827, 8.519], [10.419, 5.594, 7.77], [8.931, 3.667, 6.238], [3.517, 6.931, 6.271], [6.026, 7.425, 12.111], [5.332, 10.498, 11.466], [3.352, 3.234, 9.976], [3.325, 4.31, 12.682], [3.772, 8.959, 10.147], [2.628, 7.058, 8.854], [5.298, 7.05, 8.095], [6.586, 6.3, 8.687], [7.724, 2.272, 12.462], [7.691, 7.498, 8.752], [9.2, 6.805, 10.816], [1.378, 5.684, 7.091], [8.977, 2.949, 11.737], [5.402, 10.089, 13.067], [9.059, 2.468, 10.184], [0.644, 0.536, 11.162], [4.754, 1.205, 6.578], [3.985, 2.627, 6.915], [6.154, 8.242, 10.671], [10.438, 2.653, 12.392], [5.816, 10.239, 8.548], [1.142, 0.468, 6.36], [5.641, 8.507, 13.216], [9.658, 3.0, 8.8], [4.109, 10.318, 14.058], [2.437, 2.69, 6.366], [3.648, 4.814, 10.151], [10.167, 6.987, 8.546], [8.03, 5.845, 11.321], [4.314, 2.491, 11.038], [6.608, 0.411, 13.755], [7.506, 3.908, 5.452], [1.244, 8.529, 10.806], [5.298, 9.539, 10.114], [3.308, 9.922, 7.67], [7.04, 8.045, 18.152], [5.055, 7.336, 6.508], [0.416, 9.762, 10.212], [9.097, 7.707, 9.5], [6.878, 5.588, 10.157], [8.713, 4.519, 11.862], [9.392, 9.249, 9.933], [3.658, 5.5, 11.63], [1.452, 8.335, 6.766], [1.031, 9.946, 8.766], [2.598, 7.83, 10.287], [1.832, 2.822, 10.447], [5.306, 8.948, 6.284], [2.675, 6.752, 11.49], [5.135, 2.497, 13.445], [5.923, 6.235, 5.642], [10.247, 4.506, 8.952], [1.723, 9.815, 7.345], [6.281, 4.722, 6.213], [6.855, 5.044, 7.703], [4.933, 3.802, 6.285], [8.547, 2.899, 7.621], [9.44, 5.187, 6.548], [0.447, 2.175, 8.215], [0.943, 2.064, 6.645], [4.836, 10.209, 7.242], [1.239, 1.946, 11.705], [3.827, 2.754, 12.567], [-0.085, 5.393, 21.571], [0.182, 9.434, 20.165], [0.124, 6.513, 25.37], [0.119, 8.954, 25.431], [8.874, 2.566, 25.008], [1.87, 6.562, 23.411], [3.62, 6.511, 25.368], [1.871, 1.314, 23.427], [1.87, 7.808, 25.0], [1.934, 1.636, 21.406], [1.829, 5.549, 19.959], [8.87, 9.287, 23.618], [5.453, 0.092, 16.471], [5.373, 2.566, 25.009], [3.555, 0.182, 21.792], [5.416, 1.587, 21.257], [1.912, 8.302, 19.822], [1.882, 6.926, 21.38], [5.368, 6.566, 23.41], [7.098, 2.745, 21.381], [0.123, 5.149, 23.893], [1.871, 4.032, 23.612], [7.122, 8.954, 25.433], [0.122, 3.711, 25.427], [1.825, 3.101, 19.899], [8.871, 7.81, 25.001], [0.045, 4.458, 18.428], [3.602, 7.994, 21.666], [6.993, 8.02, 21.411], [5.233, 0.203, 19.815], [3.637, 5.432, 21.752], [8.713, 6.944, 21.279], [3.621, 10.401, 23.909], [0.202, 2.73, 21.628], [8.874, 6.562, 23.414], [7.032, 4.166, 19.838], [7.122, 10.402, 23.911], [5.373, 4.037, 23.614], [7.122, 1.269, 25.386], [1.872, 2.564, 25.009], [0.121, 10.401, 23.91], [8.875, 4.032, 23.61], [7.125, 5.148, 23.89], [0.125, 1.267, 25.386], [3.619, 8.953, 25.429], [8.876, 1.681, 21.312], [3.622, 1.267, 25.384], [-0.071, 7.234, 18.043], [8.861, 8.6, 19.831], [3.336, 4.779, 18.064], [0.435, 9.804, 18.086], [5.372, 9.291, 23.622], [7.125, 3.711, 25.424], [5.372, 1.318, 23.427], [5.37, 7.809, 25.0], [3.879, 8.187, 15.862], [3.609, 9.457, 20.143], [7.183, 5.468, 21.721], [3.621, 5.148, 23.892], [1.87, 9.287, 23.618], [5.087, 8.174, 19.713], [8.872, 1.313, 23.428], [7.232, 0.236, 21.581], [7.12, 6.514, 25.364], [0.196, 0.17, 21.791], [3.7, 4.208, 20.064], [8.45, 6.023, 16.572], [3.659, 2.718, 21.551], [3.621, 3.71, 25.425], [6.596, 1.95, 16.862], [6.805, 9.316, 19.742], [5.33, 6.817, 21.3], [0.259, 1.604, 17.472], [9.029, 3.45, 20.134], [1.748, 3.534, 15.898], [3.386, 3.952, 16.437], [3.913, 9.91, 15.908], [7.182, 2.71, 15.043], [7.393, 6.697, 12.533], [2.303, 7.083, 17.646], [5.373, 5.456, 19.821], [8.894, 9.086, 16.915], [5.299, 2.957, 19.672], [1.86, 0.739, 17.74], [7.352, 3.38, 17.947], [9.174, 0.181, 17.666], [3.224, 9.739, 17.875], [0.312, 4.163, 20.13], [9.478, 0.671, 19.606], [8.646, 7.159, 17.871], [4.81, 2.785, 16.319], [9.636, 3.672, 16.323], [2.94, 2.083, 17.922], [2.227, 0.31, 15.923], [7.412, 0.367, 18.324], [8.336, 6.011, 19.421], [0.078, 7.906, 21.566], [3.743, 5.336, 15.48], [1.946, 0.421, 19.742], [2.47, 1.848, 12.778]]}, "run_times": ["melt and quench of 2 cells with the learned potential PET-MAD, 64 runs (172 atoms): 2,326 to 5,954 s each on 4 vCPUs (AMD EPYC, Intel Xeon).", "r²SCAN relaxation, 128 runs (172 atoms): 147 to 1,812 s each on 16 vCPUs (AMD EPYC, Intel Xeon).", "HSE06 single point, 4 runs (172 atoms): 486 to 867 s each on 16 vCPUs (AMD EPYC, Intel Xeon)."]}